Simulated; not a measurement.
{"formula": "VSb(SeO3)4", "space_group": "P2_1/c", "property": "band gap and magnetic moments under pressure", "method": {"name": "r²SCAN, from cells of slightly less and more volume with the shape and atoms relaxed, at 0 K", "program": "dft", "known_error": "In our tests of r²SCAN on nine mostly stiff crystals without moments, the gap's dE/d ln V was on average 1.0 eV from the measured one and its dE/dP 7 meV per GPa, though a soft crystal's error per GPa can be many times that, and those tests say nothing of a magnet's slopes."}, "notes": ["The slopes leave out spin–orbit coupling, which can change them.", "The remaining notes are on the crystal's structure and ground state.", "r²SCAN can choose the wrong magnetic order, or give one to a crystal that really has none."], "caution": "Some of these results are doubtful; see the notes after them.", "structure": {"cell": {"a": 8.05, "b": 8.091, "c": 8.108, "beta": 90.73}, "sites": [["V", "2a", 0, 0, 0], ["Sb", "2d", 0.5, 0, 0.5], ["Se", "4e", 0.1607, 0.1708, 0.3296], ["Se", "4e", 0.3252, 0.6664, 0.3337], ["O", "4e", 0.0285, 0.0351, 0.2413], ["O", "4e", 0.0339, 0.2408, 0.9674], ["O", "4e", 0.2463, 0.5362, 0.4701], ["O", "4e", 0.2592, 0.0277, 0.4664], ["O", "4e", 0.4661, 0.5328, 0.2409], ["O", "4e", 0.4741, 0.7415, 0.9631]], "relaxed_in": "r²SCAN", "starting_structure": "a calculated one from the Alexandria database"}, "values": {"gap_slope_with_pressure_meV_per_GPa": 15.2, "gap_slope_with_log_volume_eV": -0.66, "least_direct_gap_slope_with_log_volume_eV": -0.21, "log_moment_slope_with_log_volume": 0.05, "hydrostatic_bulk_modulus_GPa": 43.4}, "ground_state": {"method": "r²SCAN", "program": "dft", "energy_above_hull_meV_per_atom": 0, "band_gap_eV": 1.03, "band_gap_with_spin_orbit_eV": 1.03, "magnetic_order": "ferromagnetic", "kind_of_order_is_decided_in_this_method": false}, "notes_on_the_results": {"notes": ["With 2% less and more volume (steps of 0.02 in ln V), and the shape and atoms relaxed, in the same magnetic order, the pressure changes by +0.91 and −0.83 GPa, which is a bulk modulus of 43.4 GPa. Each 1% of volume changes a by 0.35%, b by 0.32% and c by 0.33%, and the angles too.", "The r²SCAN gap changes by +13 meV when squeezed and by −14 meV when stretched, so dE/d ln V is −0.66 eV and dE/dP is 15.2 meV per GPa.", "The least direct gap changes by +3 meV when squeezed and by −6 meV when stretched, so its dE/d ln V is −0.21 eV and its dE/dP is 4.7 meV per GPa. The two sides differ, so that slope is rough.", "The integral of the spin density's size, which is 0.12 μB per atom, changes by −0.11% when squeezed and by +0.10% when stretched, so d ln m/d ln V is 0.05. The net moment doesn't change.", "A slope of under 1 eV in the volume is within the method's error, so even its sign is unsure.", "The remaining notes are on the crystal's structure and ground state.", "The magnetic order is undecided, since the lowest states are too close to rank with confidence.", "Without a U, the gap in r²SCAN of a compound with moments on an open d shell can be several times too narrow."]}, "run_times": {"this_property": ["r²SCAN relaxation in a fixed cell, 7 runs (36 atoms, 90 k-points, spin-polarised): from 49 s (2 steps) to 5.1 min (6 steps) on 16 vCPUs, summing to 15 min.", "r²SCAN single point with band energies, 3 runs (36 atoms, 90 k-points, bands at 46 k-points, spin-polarised): 36 to 64 s each on 16 vCPUs, summing to 2.6 min.", "Together these used 4.8 vCPU-hours."]}}